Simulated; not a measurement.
{"subject": "Diffusion of one Y adatom on Ag(110)", "series": ["Adatoms on Ag(110), in which the adatom changes", "Y adatoms on metals' fcc (110) faces, in which the substrate's metal changes"], "substrate": "The cell has Ag₈₄ and one adatom, in 11.53 × 12.23 Å at 90°, and is 24.1 Å high. It was cut from the fcc crystal (a = 4.077 Å in r²SCAN+rVV10), with close-packed rows along x, and its lowest 36 atoms are held. The clean slab was relaxed in each semilocal method, also from one random shake, which found nothing lower by over 0.02 eV. No other reconstruction was tried, whatever the real face does.", "method": {"r²SCAN+rVV10": "Plane-wave PAW in the DFT code, with a cutoff of 450 eV (the middle of a smooth one), 3 × 3 k-points centred on Γ, Gaussian smearing of 0.15 eV extrapolated to zero, and a dipole correction. Spin is collinear, with a free moment. Each site and saddle is converged to 0.03 eV/Å on DFT's own forces, and each saddle's DFT curvature along its path is negative or nearly zero, unless a doubt says otherwise. Forces had an SCF tolerance of 1e-6 eV an atom, which is looser than the default. Each energy had the default, and the program's search for lower electronic states.", "PBEsol": "Converged in the same way at its own lattice constant (-0.6%), with a cutoff of 420 eV. Its points began at r²SCAN+rVV10's, and it had no search of its own for other sites or paths.", "RPBE": "Converged in the same way at its own lattice constant (+3.3%), with a cutoff of 420 eV. r²SCAN+rVV10's points didn't give its barriers, so it had a search of its own, from those paths.", "search": "The learned potential PET-MAD-S v1.6.0, corrected to this case's 24 r²SCAN+rVV10 points, proposed the structures. From 7 unlike places it found 1 site and traced 3 paths between sites, and 6 exchanges with one surface atom, of which DFT followed the lowest if it came within about 0.6 eV of the hops. Every energy here is DFT's, but which sites a saddle joins, and the stability of each point in other directions, rest on that corrected potential.", "left_out": "The energies have no zero-point or thermal part, and no spin–orbit coupling. The cell is neutral, and the surface has no defects but those named."}, "known_errors": ["Against 87 measured barriers on flat faces, mostly of metals, r²SCAN+rVV10's median error is 26% (0.08 eV), more often too high than too low, which misses our mark of 20%. Between cases that share an adatom or a substrate and differ by over 0.1 eV, it has the right order in 169 of 186 pairs, with a mean error of 47% of the mean difference. The measurements have errors too, and those of different laboratories sometimes differ severalfold. On the 67 that all three have, the median errors are 25% in r²SCAN+rVV10, 26% in PBEsol and 19% in RPBE.", "Against 26 measured adsorption energies of metal atoms, nearly all on metals, r²SCAN+rVV10's median error is 26% (0.53 eV; always guessing the measured median gives 15%), and it binds too strongly in 21. That misses our mark of 10%.", "A harder search from other starts, begun on another potential, was made for 24 random cases of this sort. It changed none of 31 barriers by over 0.03 eV, and 2 more had a value in only one of the searches. Rearranged structures are only met by chance, and it met one over 0.1 eV below the usual search's lowest in 1 of those cases. In one its lowest site was 1.6 eV (20%) higher.", "In 15 random cases on flat metals, two more layers with a finer k-mesh and more vacuum changed barriers by a mean of 0.01 eV (2% of their mean size) and at most 0.03 eV, and adsorption energies by a mean of 0.04 eV (1% or less of their mean size) and at most 0.14 eV. In 1 case the larger cell gave no barrier. In one more the two cells' lowest sites were unlike structures, 2.8 eV apart.", "In 11 random cases on flat metals, a wider cell changed barriers by a mean of 0.01 eV (3% of their mean size) and at most 0.07 eV, and adsorption energies by a mean of 0.04 eV (1% of their mean size) and at most 0.11 eV. In one more the two cells' lowest sites were unlike structures, 1.1 eV apart."], "meanings": "An adsorption energy is from the clean slab and the free atom, and is negative where the atom binds. A barrier for hopping is the highest saddle on the lowest route that was found from the adatom's lowest site to a copy of it, less that site's energy. A structure counts as rearranged, and not as a site, if an atom of the slab has left its place, or if the adatom lies over 2 Å below where it would touch the slab from above (by covalent radii). In an exchange the adatom takes a surface atom's place, and that atom becomes the adatom. Its barrier also counts from the lowest site.", "doubts": ["Some of these results are doubtful; see the notes after them."], "energies_eV": {"barrier for hopping, in the easiest direction": {"r²SCAN+rVV10": 0.05, "PBEsol": 0.067, "RPBE": 0.171}, "barrier for hopping, in any other direction": {"r²SCAN+rVV10": 1.395, "PBEsol": 1.466, "RPBE": 1.421}, "barrier for exchange with a surface atom": {"r²SCAN+rVV10": 0.027, "PBEsol": 0.052, "RPBE": 0.0}, "adsorption energy": {"r²SCAN+rVV10": -3.938, "PBEsol": -4.381, "RPBE": -3.333}, "adsorption energy in the rearranged structure": {"r²SCAN+rVV10": -4.642}}, "agreement_between_methods": ["The barrier for hopping spans 0.121 eV among these 3 methods, or 126% of their mean size.", "The adsorption energy spans 1.048 eV among these 3 methods, or 27% of their mean size.", "Of the easiest hop and exchange, exchange is lower in r²SCAN+rVV10 and RPBE, while the two lie within 0.02 eV in PBEsol.", "They agree on the sign of each energy that more than one of them gives."], "rates_per_second": {"about": "At 25, 100, 250 and 400 °C, for crossing one copy of that saddle from the site that its barrier counts from, by transition-state theory with no tunnelling or recrossing. Every method takes r²SCAN+rVV10's prefactors, which treat the adatom alone, on a held slab, as a quantum harmonic oscillator. The prefactors haven't been checked against measurements, and an error of 0.1 eV in a barrier changes a rate 49-fold at 25 °C and 5.6-fold at 400 °C.", "hopping, in the easiest direction": {"prefactor": "1.5e12, 1.5e12, 1.5e12, 1.5e12 (from vibrations of 1.7, 3.5 and 4.0 THz at the site, and 3.9 and 4.0 THz across the saddle)", "note": "The barrier is under 3 kT from 25 °C in r²SCAN+rVV10 and PBEsol, and from 400 °C in RPBE. The motion is then no longer by separate hops, and the rate is only a scale.", "r²SCAN+rVV10": "2.1e11, 3.1e11, 4.8e11, 6.2e11", "PBEsol": "1.1e11, 1.8e11, 3.3e11, 4.6e11", "RPBE": "1.9e9, 7.2e9, 3.3e10, 7.7e10", "fastest_over_slowest": "1.1e2, 43, 15, 8.1"}, "hopping, in any other direction": {"prefactor": "1.9e12, 1.9e12, 1.9e12, 1.9e12 (from vibrations of 1.7, 3.5 and 4.0 THz at the site, and 3.0 and 4.0 THz across the saddle)", "r²SCAN+rVV10": "5.0e-12, 2.8e-7, 7.0e-2, 6.9e1", "PBEsol": "3.2e-13, 3.0e-8, 1.4e-2, 2.0e1", "RPBE": "1.8e-12, 1.2e-7, 3.9e-2, 4.4e1", "fastest_over_slowest": "16, 9.1, 4.8, 3.4"}, "exchange with a surface atom": {"prefactor": "1.5e12, 1.5e12, 1.5e12, 1.5e12 (assumed to be that for hopping in the easiest direction, so these rates may be tenfold off or more)", "note": "The barrier is under 3 kT from 25 °C in r²SCAN+rVV10, PBEsol and RPBE. The motion is then no longer by separate hops, and the rate is only a scale.", "r²SCAN+rVV10": "5.1e11, 6.3e11, 8.1e11, 9.2e11", "PBEsol": "1.9e11, 2.9e11, 4.6e11, 6.0e11", "RPBE": "1.5e12, 1.5e12, 1.5e12, 1.5e12", "fastest_over_slowest": "7.6, 5, 3.2, 2.5"}}, "routes_in_r²SCAN+rVV10": {"barrier for hopping, in the easiest direction": "The route runs along the close-packed rows. On the corrected potential the route has 2 moves, of 2.2 and 0.7 Å, and advances by (2.9, 0.0) Å.", "barrier for hopping, in any other direction": "The route runs across the close-packed rows. On the corrected potential the route has 1 move, of 4.1 Å, and advances by (0.0, 4.1) Å.", "barrier for exchange with a surface atom": "On the corrected potential the Ag atom that is pushed out ends 5.0 Å from where the adatom was, across the close-packed rows."}, "sites_and_saddles_in_r²SCAN+rVV10": {"lowest site": {"place": "0.3 Å from a hollow of the trough", "nearest_neighbours_A": "1 Ag at 2.85, 1 Ag at 2.86, 1 Ag at 2.87, 2 Ag at 3.02", "height_over_the_clean_slab's_outermost_atom_A": 1.38, "most_displaced_atom_of_the_slab": "Ag, by 0.21 Å", "adatom's_Bader_charge_e": 1.54, "adatom's_Hirshfeld_moment_muB": 0.0, "change_in_the_work_function_eV": -0.66, "atoms_around_the_adatom_A": "Y 0.00 0.00 0.00; Ag -1.14 -2.24 -1.35; Ag -1.14 2.24 -1.36; Ag 0.35 0.00 -2.85; Ag 1.73 -2.07 -1.36; Ag 1.73 2.07 -1.36; Ag -2.47 0.00 -2.52; Ag 3.20 0.00 -2.64"}, "saddle of the hop in the easiest direction": {"energy_over_the_lowest_site_eV": 0.05, "place": "a long bridge, in the trough", "nearest_neighbours_A": "2 Ag at 2.76, 1 Ag at 2.96, 1 Ag at 2.97", "height_over_the_clean_slab's_outermost_atom_A": 1.27, "most_displaced_atom_of_the_slab": "Ag, by 0.46 Å", "adatom's_Bader_charge_e": 1.55, "adatom's_Hirshfeld_moment_muB": 0.0, "change_in_the_work_function_eV": -0.62, "adatom's_rough_share_of_the_motion_along_the_path": 0.82, "atoms_around_the_adatom_A": "Y 0.00 0.00 0.00; Ag 0.00 2.49 -1.20; Ag 0.00 -2.49 -1.20; Ag -1.41 0.00 -2.61; Ag 1.41 0.00 -2.61; Ag -2.78 -2.00 -1.22; Ag -2.78 2.00 -1.22; Ag 2.78 -2.00 -1.22; Ag 2.78 2.00 -1.22"}, "saddle of the hop in another direction": {"energy_over_the_lowest_site_eV": 1.395, "place": "a short bridge, on a row", "nearest_neighbours_A": "2 Ag at 2.68", "height_over_the_clean_slab's_outermost_atom_A": 1.95, "most_displaced_atom_of_the_slab": "Ag, by 0.27 Å", "adatom's_Bader_charge_e": 1.24, "adatom's_Hirshfeld_moment_muB": 0.34, "cell's_moment_muB": 0.47, "change_in_the_work_function_eV": -0.65, "adatom's_rough_share_of_the_motion_along_the_path": 0.83, "atoms_around_the_adatom_A": "Y 0.00 0.00 0.00; Ag -1.68 -0.02 -2.08; Ag 1.68 -0.02 -2.08; Ag 0.00 1.97 -3.18; Ag 0.00 -2.00 -3.19; Ag -1.43 4.05 -1.92; Ag 1.44 4.04 -1.92; Ag -1.43 -4.06 -1.92; Ag 1.44 -4.06 -1.92"}, "saddle of the exchange": {"energy_over_the_lowest_site_eV": 0.027, "nearest_neighbours_A": "1 Ag at 2.79, 1 Ag at 2.80, 1 Ag at 2.89, 1 Ag at 3.10, 1 Ag at 3.18", "height_over_the_clean_slab's_outermost_atom_A": 1.27, "most_displaced_atom_of_the_slab": "Ag, by 0.65 Å", "adatom's_Bader_charge_e": 1.56, "adatom's_Hirshfeld_moment_muB": 0.0, "change_in_the_work_function_eV": -0.61, "adatom's_rough_share_of_the_motion_along_the_path": 0.25, "atoms_around_the_adatom_A": "Y 0.00 0.00 0.00; Ag 0.55 -2.52 -1.04; Ag 0.54 2.43 -1.27; Ag -0.96 0.14 -2.72; Ag 1.87 0.10 -2.48; Ag -2.24 -1.88 -1.23; Ag -2.28 2.12 -1.23; Ag 3.31 -1.93 -1.22; Ag 3.34 2.15 -1.24"}, "end of the exchange": {"nearest_neighbours_A": "2 Ag at 2.97, 1 Ag at 2.99, 1 Ag at 3.00, 1 Ag at 3.01, 1 Ag at 3.02, 2 Ag at 3.09", "height_over_the_clean_slab's_outermost_atom_A": 0.31, "most_displaced_atom_of_the_slab": "Ag, by 3.06 Å, with its neighbours 1 Ag at 2.74, 2 Ag at 2.76, 1 Ag at 2.91, 1 Y at 3.00 Å", "place": "in the place of the atom that it pushed out", "adatom's_Bader_charge_e": 1.7, "adatom's_Hirshfeld_moment_muB": 0.0, "change_in_the_work_function_eV": -0.24, "atoms_around_the_adatom_A": "Y 0.00 0.00 0.00; Ag -1.44 1.99 -1.67; Ag -2.95 -0.06 -0.36; Ag 1.49 1.98 -1.67; Ag 1.85 -2.13 1.02; Ag 3.00 0.02 -0.28; Ag -1.43 -2.09 -1.65; Ag 1.48 -2.10 -1.72; Ag 0.03 -0.06 -3.09; Ag 0.03 3.94 -0.31; Ag 0.07 -4.06 -0.24"}}, "in_the_other_searches": {"RPBE": {"lowest site": {"nearest_neighbours_A": "2 Ag at 2.90, 2 Ag at 3.03, 2 Ag at 3.42, 2 Ag at 3.44", "size_of_the_adatom's_moment_muB": 0.0}, "saddle of the easiest hop": {"place": "a hollow of the trough", "nearest_neighbours_A": "1 Ag at 2.90, 2 Ag at 2.98, 2 Ag at 2.99", "size_of_the_adatom's_moment_muB": 0.0}}}, "clean_surface": {"work_function_eV": {"r²SCAN+rVV10": 4.19, "PBEsol": 4.29, "RPBE": 3.98}, "top_layer's_d_band_centre_from_the_Fermi_level_eV": {"r²SCAN+rVV10": {"Ag": -4.32}}}, "free_atom": {"moment_muB": {"r²SCAN+rVV10": 1.0, "PBEsol": 1.0, "RPBE": 1.0}}, "notes_on_the_results": {"doubts": ["In r²SCAN+rVV10 another search's lowest site relaxed into a rearranged structure, 0.17 eV under its own. So its barriers are those of a metastable adatom.", "In PBEsol another search's lowest site relaxed into a rearranged structure, 0.12 eV under its own. So its barriers are those of a metastable adatom.", "The search met a structure in which the atom has gone beneath the surface, or displaced or reacted with its atoms, and which is 0.70 eV lower in r²SCAN+rVV10 and 0.67 eV lower in RPBE. So any barriers are those of a metastable adatom. In r²SCAN+rVV10 that structure is the exchange's end."]}, "run_times": ["r²SCAN+rVV10 relaxation of a bulk metal in the DFT code (1 atoms): 8 s on 8 vCPUs (AMD EPYC).", "r²SCAN+rVV10 relaxation of a clean slab (84 atoms): 518 s on 16 vCPUs (AMD EPYC).", "search for sites and paths on the learned potential PET-MAD-S v1.6.0 (85 atoms): 654 s on 8 vCPUs (AMD EPYC).", "r²SCAN+rVV10 single points that steer the search in the DFT code, 4 runs (85 atoms): 15 to 26 s each on one H100.", "search for sites and paths on the learned potential PET-MAD-S v1.6.0, corrected to the DFT points so far, 6 runs (85 atoms): 355 to 1,048 s each on 8 vCPUs (AMD EPYC, Intel Xeon).", "r²SCAN+rVV10 points that settle a minimum, and its search for lower states, in the DFT code, 3 runs (85 atoms): 44 to 64 s each on one H100.", "r²SCAN+rVV10 points that settle a saddle, and its search for lower states, in the DFT code, 5 runs (85 atoms): 55 to 107 s each on one H100.", "r²SCAN+rVV10 single point of a clean slab, with the search for lower states, in the DFT code (84 atoms): 584 s on 16 vCPUs (AMD EPYC).", "r²SCAN+rVV10 states of a free atom in the DFT code (1 atoms): 132 s on 8 vCPUs (Intel Xeon).", "r²SCAN+rVV10 single points for the adatom's vibrations in the DFT code, 3 runs (85 atoms): 27 to 58 s each on one H100.", "PBEsol relaxation of a bulk metal in the DFT code (1 atoms): 8 s on 8 vCPUs (AMD EPYC).", "PBEsol relaxation of a clean slab, 2 runs (84 atoms): 24 to 316 s each on 16 vCPUs (AMD EPYC).", "PBEsol single point of a clean slab, with the search for lower states, in the DFT code (84 atoms): 492 s on 16 vCPUs (AMD EPYC).", "PBEsol states of a free atom in the DFT code (1 atoms): 35 s on 8 vCPUs (Intel Xeon).", "PBEsol points that settle a minimum, and its search for lower states, in the DFT code, 2 runs (85 atoms): 35 to 82 s each on one H100.", "PBEsol points that settle a saddle, and its search for lower states, in the DFT code, 4 runs (85 atoms): 40 to 56 s each on one H100.", "RPBE relaxation of a bulk metal in the DFT code (1 atoms): 8 s on 8 vCPUs (AMD EPYC).", "RPBE relaxation of a clean slab, 2 runs (84 atoms): 24 to 328 s each on 16 vCPUs (AMD EPYC).", "RPBE single point of a clean slab, with the search for lower states, in the DFT code (84 atoms): 362 s on 16 vCPUs (AMD EPYC).", "RPBE states of a free atom in the DFT code (1 atoms): 20 s on 8 vCPUs (AMD EPYC).", "RPBE points that settle a minimum, and its search for lower states, in the DFT code, 3 runs (85 atoms): 34 to 38 s each on one H100.", "RPBE points that settle a saddle, and its search for lower states, in the DFT code, 4 runs (85 atoms): 41 to 84 s each on one H100.", "RPBE single points that steer the search in the DFT code (85 atoms): 19 s on one H100."]}